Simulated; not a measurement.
{"formula": "NiPuF6", "space_group": "R-3", "property": "effective masses", "method": {"name": "r²SCAN+U without spin–orbit coupling or phonons, as the bare bands' conductivity masses, averaged over each edge's carriers at 300 K", "program": "The DFT code and BoltzTraP2 26.3.1"}, "notes": ["A carrier's mass is the harmonic mean over directions.", "The distance to the next band is the least at one k-point, among the states within 0.1 eV of the edge.", "A density-of-states mass is that of one band with both spins which would hold as many carriers.", "The moments are held in their order, which a real crystal may have lost at 300 K. Another order, even of nearly the same energy, can halve or double a heavy mass.", "Values are capped at 50 mₑ. A heavier mass is only rough, and the interpolation's noise can make it far too light.", "These masses can depend strongly on the U, and with the same U two codes differed by a quarter in one of our tests. Real carriers in such a crystal may hop as small polarons, which are left out.", "In reality an actinide's 5f bands are much changed by spin–orbit coupling and by correlation, which are left out, so the figures for any edge that is made of them are only a rough guide.", "Coordinates of k are in the reciprocal axes of the conventional cell.", "The remaining notes are on the crystal's structure and ground state.", "A partly filled 5f shell has several states in r²SCAN, and a calculation can end in one that is up to 0.1 eV per atom above the lowest, with another gap and another ranking of the magnetic orders.", "r²SCAN puts the filled 5f levels of plutonium too high and the empty ones too low, so the real gap may be much wider than r²SCAN's, as it was by 1.5 to 2 eV in our tests of three dioxides.", "r²SCAN+U can choose the wrong magnetic order, or give one to a crystal that really has none."], "caution": "Some of these results are doubtful; see the notes after them.", "structure": {"cell": {"a": 5.179, "c": 15.034}, "sites": [["Ni", "3a", 0, 0, 0], ["Pu", "3b", 0, 0, 0.5], ["F", "18f", 0.015, 0.367, 0.7459]], "relaxed_in": "r²SCAN+U (U = 2.4 eV on Ni)", "starting_structure": "a calculated one from the Alexandria database"}, "values": {"electron_mass_mₑ": "over 50", "electron_masses_by_direction_mₑ": {"in the ab plane": "over 50", "along c": "over 50"}, "electron_density_of_states_mass_mₑ": 38, "effective_density_of_conduction_states_at_300_K_per_cm3": 5.8e+21, "conduction_bottom_at": "zone-boundary point k = (0, 0.5, 1)", "distance_to_the_next_conduction_band_of_its_spin_eV": 0.53, "distance_to_the_conduction_bottom_of_the_other_spin_eV": 0.91, "hole_mass_mₑ": "over 50", "hole_masses_by_direction_mₑ": {"in the ab plane": "over 50", "along c": 42}, "hole_density_of_states_mass_mₑ": 16, "effective_density_of_valence_states_at_300_K_per_cm3": 1.5e+21, "valence_top_at": "Γ", "distance_to_the_next_valence_band_of_its_spin_eV": 0.19, "distance_to_the_valence_top_of_the_other_spin_eV": 1.21}, "ground_state": {"method": "r²SCAN+U", "program": "dft", "energy_above_hull_meV_per_atom": 56, "magnetic_order": "ferrimagnetic"}, "notes_on_the_results": {"notes": ["Electrons, whose edge lies at the zone-boundary point k = (0, 0.5, 1): 310 mₑ in the ab plane and 140 along c, with a harmonic mean of 220. Their density-of-states mass, that of one band with both spins which would hold as many carriers as all their valleys do, is 37.6 mₑ. At the edge's own wavevector, the next band of its spin lies 0.58 eV higher. Among the states within 0.1 eV of the edge, that vertical distance falls to about 0.53 eV. The other spin's edge lies about 0.91 eV higher.", "Holes, whose edge lies at Γ: 140 mₑ in the ab plane and 41.5 along c, with a harmonic mean of 78. Their density-of-states mass, that of one band with both spins which would hold as many carriers as all their valleys do, is 15.5 mₑ. At the edge's own wavevector, the next band of its spin lies 0.28 eV lower. Among the states within 0.1 eV of the edge, that vertical distance falls to about 0.19 eV. The other spin's edge lies about 1.21 eV lower.", "HSE06 puts the conduction bottom at zone-boundary point k = (0, 0, 1.5), so the electrons' masses may differ from these.", "HSE06 puts the valence top at zone-boundary point k = (0.5, 0, 0.5), so the holes' masses may differ from these.", "The gap of these bands, 1.50 eV, is well under HSE06's, 3.57, so their edges may be other states than the real ones, or have other shapes.", "The remaining notes are on the crystal's structure and ground state.", "The ground state's moments on plutonium are the spins alone, without the orbital moments that spin–orbit coupling brings. The real moments on plutonium, and their order, may be quite different, or they may vanish."], "on_the_method": {"known_error": "We have no test on magnets or on bands as narrow as its electrons' and holes', whose masses depend strongly on the functional and the U, and whose real carriers often hop as small polarons."}}, "run_times": {"this_property": ["r²SCAN+U single point with band energies, 4 runs (8 atoms, 400 k-points, spin-polarised): from 60 s (bands at 78 k-points) to 97 s (bands at 320 k-points) on 16 vCPUs (AMD EPYC), summing to 4.9 min.", "r²SCAN+U single point with band energies (8 atoms, 400 k-points, bands at 1 k-point, spin-polarised): 4.4 min on 4 vCPUs (Intel Xeon).", "BoltzTraP2, band interpolation and Boltzmann transport (8 atoms, 4 bands, 81 irreducible k-points): 7 s on 4 vCPUs (AMD EPYC).", "Together these used 97 vCPU-minutes."]}}